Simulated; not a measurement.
{"series": "Monolayers of CuInP₂S₆'s type, with Ag, Bi and X", "what_changes": "the element X", "about": "These values are gathered from the members' own records, and the series may have further members that aren't given here. A pair of members is compared in the methods that have both. The methods disagree on it if two put it in opposite orders, each by more than any stated margin, and it's otherwise too close to tell if one is within that margin. Signs are counted likewise. A percentage is null where the mean size is within the margin. Agreement between methods doesn't show that they're right.", "quantities": [{"quantity": "the size of the polarisation, in pC/m", "methods_and_checks": ["Plane-wave PAW DFT in VASP, for free-standing layers with static nuclei, each in its method's own structure. Any values in HSE06 or the RPA are instead single points on the r²SCAN+rVV10 structures. Each layer's type of structure is assumed, and it may never have been made in that form. The cell is hexagonal, with 10 atoms. The polar shift is the height of the mobile ion (Cu or Ag) over the middle of the chalcogens' two planes. The barrier is the top of the path over the polar form, with that form's lattice held. Polarisations, energies and gaps weren't checked against measurements. r²SCAN+rVV10's polar displacements are 21% off those measured in bulk crystals."], "members": [{"member": "AgBiP₂Se₆", "note": "Its HSE06 values are at 500 eV and 6×6 k-points, which is finer than in most cases.", "r²SCAN+rVV10": 0.69, "PBEsol": 1.71, "LDA": 1.77, "HSE06": 0.73, "r²SCAN": 0.0}, {"member": "AgBiP₂S₆", "PBEsol": 0.9, "LDA": 1.04, "r²SCAN+rVV10": 0.0, "r²SCAN": 0.0}], "agreement": {"margin": 0.1, "all methods": {"on_each_member's_sign": {"agree": 0, "disagree": 0, "too_close_to_tell": 2}, "on_each_pair's_order": {"agree": 0, "disagree": 0, "too_close_to_tell": 1}}, "PBEsol against r²SCAN+rVV10": {"on_each_member's_sign": {"agree": 1, "disagree": 0, "too_close_to_tell": 1}, "on_each_pair's_order": {"agree": 1, "disagree": 0}, "mean_difference": 0.96, "mean_absolute_difference_as_percent_of_the_mean_size": 278.3, "mean_absolute_difference_in_changes_between_members_as_percent_of_their_mean_size": 17.4}, "LDA against r²SCAN+rVV10": {"on_each_member's_sign": {"agree": 1, "disagree": 0, "too_close_to_tell": 1}, "on_each_pair's_order": {"agree": 1, "disagree": 0}, "mean_difference": 1.06, "mean_absolute_difference_as_percent_of_the_mean_size": 307.2, "mean_absolute_difference_in_changes_between_members_as_percent_of_their_mean_size": 5.8}, "r²SCAN against r²SCAN+rVV10": {"on_each_member's_sign": {"agree": 0, "disagree": 0, "too_close_to_tell": 2}, "on_each_pair's_order": {"agree": 0, "disagree": 0, "too_close_to_tell": 1}, "mean_difference": -0.345, "mean_absolute_difference_as_percent_of_the_mean_size": 100.0, "mean_absolute_difference_in_changes_between_members_as_percent_of_their_mean_size": 100.0}}}, {"quantity": "the barrier to uniform reversal with the lattice held, in meV per cell", "methods_and_checks": ["Plane-wave PAW DFT in VASP, for free-standing layers with static nuclei, each in its method's own structure. Any values in HSE06 or the RPA are instead single points on the r²SCAN+rVV10 structures. Each layer's type of structure is assumed, and it may never have been made in that form. The cell is hexagonal, with 10 atoms. The polar shift is the height of the mobile ion (Cu or Ag) over the middle of the chalcogens' two planes. The barrier is the top of the path over the polar form, with that form's lattice held. Polarisations, energies and gaps weren't checked against measurements. r²SCAN+rVV10's polar displacements are 21% off those measured in bulk crystals."], "members": [{"member": "AgBiP₂Se₆", "note": "Its HSE06 values are at 500 eV and 6×6 k-points, which is finer than in most cases.", "r²SCAN+rVV10": 1.11, "PBEsol": 42.31, "LDA": 70.06, "HSE06": 4.56}, {"member": "AgBiP₂S₆", "PBEsol": 9.3, "LDA": 27.77}], "agreement": {"margin": 0.5, "all methods": {"on_each_member's_sign": {"agree": 2, "disagree": 0}, "on_each_pair's_order": {"agree": 1, "disagree": 0}}, "LDA against PBEsol": {"on_each_member's_sign": {"agree": 2, "disagree": 0}, "on_each_pair's_order": {"agree": 1, "disagree": 0}, "mean_difference": 23.1, "mean_absolute_difference_as_percent_of_the_mean_size": 89.6, "mean_absolute_difference_in_changes_between_members_as_percent_of_their_mean_size": 28.1}}}, {"quantity": "the energy with no polar shift over the polar form's, on that form's lattice, in meV per cell", "methods_and_checks": ["Plane-wave PAW DFT in VASP, for free-standing layers with static nuclei, each in its method's own structure. Any values in HSE06 or the RPA are instead single points on the r²SCAN+rVV10 structures. Each layer's type of structure is assumed, and it may never have been made in that form. The cell is hexagonal, with 10 atoms. The polar shift is the height of the mobile ion (Cu or Ag) over the middle of the chalcogens' two planes. The barrier is the top of the path over the polar form, with that form's lattice held. Polarisations, energies and gaps weren't checked against measurements. r²SCAN+rVV10's polar displacements are 21% off those measured in bulk crystals."], "members": [{"member": "AgBiP₂Se₆", "note": "Its HSE06 values are at 500 eV and 6×6 k-points, which is finer than in most cases.", "r²SCAN+rVV10": 1.1, "r²SCAN": 0.02, "PBEsol": 42.31, "LDA": 70.06, "HSE06": 4.56}, {"member": "AgBiP₂S₆", "r²SCAN+rVV10": -0.3, "r²SCAN": -0.02, "PBEsol": 9.3, "LDA": 27.77}], "agreement": {"margin": 0.5, "all methods": {"on_each_member's_sign": {"agree": 0, "disagree": 0, "too_close_to_tell": 2}, "on_each_pair's_order": {"agree": 0, "disagree": 0, "too_close_to_tell": 1}}, "r²SCAN against r²SCAN+rVV10": {"on_each_member's_sign": {"agree": 0, "disagree": 0, "too_close_to_tell": 2}, "on_each_pair's_order": {"agree": 0, "disagree": 0, "too_close_to_tell": 1}, "mean_difference": -0.4, "mean_absolute_difference_as_percent_of_the_mean_size": 97.1, "mean_absolute_difference_in_changes_between_members_as_percent_of_their_mean_size": 97.1}, "PBEsol against r²SCAN+rVV10": {"on_each_member's_sign": {"agree": 1, "disagree": 0, "too_close_to_tell": 1}, "on_each_pair's_order": {"agree": 1, "disagree": 0}, "mean_difference": 25.4, "mean_absolute_difference_as_percent_of_the_mean_size": 3629.3, "mean_absolute_difference_in_changes_between_members_as_percent_of_their_mean_size": 2257.9}, "LDA against r²SCAN+rVV10": {"on_each_member's_sign": {"agree": 1, "disagree": 0, "too_close_to_tell": 1}, "on_each_pair's_order": {"agree": 1, "disagree": 0}, "mean_difference": 48.5, "mean_absolute_difference_as_percent_of_the_mean_size": 6930.7, "mean_absolute_difference_in_changes_between_members_as_percent_of_their_mean_size": 2920.7}}}, {"quantity": "the polar shift, in Å", "methods_and_checks": ["Plane-wave PAW DFT in VASP, for free-standing layers with static nuclei, each in its method's own structure. Any values in HSE06 or the RPA are instead single points on the r²SCAN+rVV10 structures. Each layer's type of structure is assumed, and it may never have been made in that form. The cell is hexagonal, with 10 atoms. The polar shift is the height of the mobile ion (Cu or Ag) over the middle of the chalcogens' two planes. The barrier is the top of the path over the polar form, with that form's lattice held. Polarisations, energies and gaps weren't checked against measurements. r²SCAN+rVV10's polar displacements are 21% off those measured in bulk crystals."], "members": [{"member": "AgBiP₂Se₆", "note": "Its HSE06 values are at 500 eV and 6×6 k-points, which is finer than in most cases.", "r²SCAN+rVV10": 0.24, "PBEsol": 0.555, "LDA": 0.602}, {"member": "AgBiP₂S₆", "r²SCAN": 0.002, "PBEsol": 0.486, "LDA": 0.61}], "agreement": {"margin": 0.01, "all methods": {"on_each_member's_sign": {"agree": 1, "disagree": 0, "too_close_to_tell": 1}, "on_each_pair's_order": {"agree": 0, "disagree": 0, "too_close_to_tell": 1}}, "LDA against PBEsol": {"on_each_member's_sign": {"agree": 2, "disagree": 0}, "on_each_pair's_order": {"agree": 0, "disagree": 0, "too_close_to_tell": 1}, "mean_difference": 0.0855, "mean_absolute_difference_as_percent_of_the_mean_size": 16.4, "mean_absolute_difference_in_changes_between_members_as_percent_of_their_mean_size": 111.6}}}, {"quantity": "the gap, in eV", "methods_and_checks": ["Plane-wave PAW DFT in VASP, for free-standing layers with static nuclei, each in its method's own structure. Any values in HSE06 or the RPA are instead single points on the r²SCAN+rVV10 structures. Each layer's type of structure is assumed, and it may never have been made in that form. The cell is hexagonal, with 10 atoms. The polar shift is the height of the mobile ion (Cu or Ag) over the middle of the chalcogens' two planes. The barrier is the top of the path over the polar form, with that form's lattice held. Polarisations, energies and gaps weren't checked against measurements. r²SCAN+rVV10's polar displacements are 21% off those measured in bulk crystals."], "members": [{"member": "AgBiP₂Se₆", "note": "Its HSE06 values are at 500 eV and 6×6 k-points, which is finer than in most cases.", "r²SCAN+rVV10": 1.838, "r²SCAN": 1.836, "PBEsol": 1.41, "LDA": 1.374, "HSE06": 2.356}, {"member": "AgBiP₂S₆", "r²SCAN+rVV10": 2.228, "r²SCAN": 2.237, "PBEsol": 1.981, "LDA": 1.983, "HSE06": 2.789}], "agreement": {"margin": 0.02, "all methods": {"on_each_member's_sign": {"agree": 2, "disagree": 0}, "on_each_pair's_order": {"agree": 1, "disagree": 0}}, "r²SCAN against r²SCAN+rVV10": {"on_each_member's_sign": {"agree": 2, "disagree": 0}, "on_each_pair's_order": {"agree": 1, "disagree": 0}, "mean_difference": 0.0035, "mean_absolute_difference_as_percent_of_the_mean_size": 0.3, "mean_absolute_difference_in_changes_between_members_as_percent_of_their_mean_size": 2.8}, "PBEsol against r²SCAN+rVV10": {"on_each_member's_sign": {"agree": 2, "disagree": 0}, "on_each_pair's_order": {"agree": 1, "disagree": 0}, "mean_difference": -0.338, "mean_absolute_difference_as_percent_of_the_mean_size": 16.6, "mean_absolute_difference_in_changes_between_members_as_percent_of_their_mean_size": 46.4}, "LDA against r²SCAN+rVV10": {"on_each_member's_sign": {"agree": 2, "disagree": 0}, "on_each_pair's_order": {"agree": 1, "disagree": 0}, "mean_difference": -0.355, "mean_absolute_difference_as_percent_of_the_mean_size": 17.4, "mean_absolute_difference_in_changes_between_members_as_percent_of_their_mean_size": 56.2}, "HSE06 against r²SCAN+rVV10": {"on_each_member's_sign": {"agree": 2, "disagree": 0}, "on_each_pair's_order": {"agree": 1, "disagree": 0}, "mean_difference": 0.539, "mean_absolute_difference_as_percent_of_the_mean_size": 26.5, "mean_absolute_difference_in_changes_between_members_as_percent_of_their_mean_size": 11.0}}}]}